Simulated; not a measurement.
{"formula": "Zr7Ta", "space_group": "Fm-3m", "property": "orbital make-up of the electronic states", "method": {"name": "r²SCAN, with Löwdin's projections of the states", "program": "our DFT code", "known_error": "In our tests on 61 crystals, our DFT code and VASP agreed within 0.05 eV on a centre and 1 point on a share nine times in ten, but another choice of orbitals often changes a share by 10 to 60% of itself, and typically moves a centre by 0.1 eV, or by 0.3 for an early metal's d and 0.7 for a metal's p."}, "notes": ["Our DFT code projects the states on free atoms' orbitals, made orthogonal by Löwdin's method, and our own script averages over energy, so counts and shares are approximate.", "A shell's centre is the mean energy of the middle 80% of its filled states, over all its element's atoms, and its marks are the means around their 10% and 90% points. Its count includes its share of the bonds, so a formally empty shell has one too.", "Energies are from the Fermi level, and states are counted down to −17 eV. A shell may have gaps between its marks, so its centre is a mean and needn't be a level. Weight in a distant band can pull a mark far out, and the centre too.", "Densities of states are of both spins, and are converged to about 5%, except beside narrow peaks and in dips. Those at the Fermi level are averaged over about 0.1 eV, so beside a steep edge they take in its tail.", "The rest of the states lies in shells that aren't named, such as most elements' outer s, or in no orbital, as between the atoms. Most metals' empty p shells aren't projected on, so their neighbours' counts and shares take in part of that weight.", "These states are calculated without spin–orbit coupling, which would split Ta 5d."], "structure": {"cell": {"a": 8.965}, "sites": [["Zr", "4a", 0, 0, 0], ["Zr", "24d", 0, 0.25, 0.25], ["Ta", "4b", 0.5, 0.5, 0.5]], "relaxed_in": "r²SCAN", "starting_structure": "a calculated one from the Alexandria database"}, "values": {"filled_shells": {"Zr 4d": {"electrons_per_atom": 3.1, "centre_eV": -1.5, "lower_mark_eV": -2.9, "upper_mark_eV": -0.3}, "Ta 5d": {"electrons_per_atom": 4.0, "centre_eV": -1.42, "lower_mark_eV": -2.7, "upper_mark_eV": -0.3}}, "states_at_the_fermi_level_per_eV_per_atom": 1.33, "mean_states_per_eV_per_atom_in_ranges_from_the_fermi_level": {"−1.5 to 0 eV": 1.19, "−0.3 to 0 eV": 1.37, "0 to 0.3 eV": 1.41, "0 to 1.5 eV": 1.34}, "shares_at_the_fermi_level_percent": {"Zr 4d": 75, "Ta 5d": 11, "the rest": 14}, "states_at_the_fermi_level_per_eV_per_atom_of_its_element": {"Zr 4d": 1.14, "Ta 5d": 1.16}}, "ground_state": {"method": "r²SCAN", "program": "our DFT code", "energy_above_hull_meV_per_atom": 137, "magnetic_order": "none"}, "notes_on_the_results": {"notes": ["Within 1.5 eV of the Fermi level the density of states, per eV and atom and averaged over about 0.1 eV, is highest (1.52) at +0.35 eV. Within 1.5 eV of the Fermi level it is lowest (0.98) at −0.80 eV."]}, "run_times": {"this_property": ["Our DFT code, r²SCAN single point with density of states (8 atoms, 7×7×7 k-mesh, 13×13×13 k-mesh for the density of states): 39 s on 4 vCPUs (Intel Xeon)."]}}